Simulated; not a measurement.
{"formula": "SrAg2InS4", "space_group": "I-42m", "property": "plasma frequency and Fermi velocity", "method": {"name": "r²SCAN", "program": "The DFT code and BoltzTraP2 26.3.1", "known_error": "In our tests on 28 metals, its plasma frequencies missed the measured ones by 13% in the median and were mostly too high, most of all in the magnets Fe and FeSn, at 1.7 and 2.6 times the measured."}, "notes": ["BoltzTraP2 interpolated the bands from 268 irreducible k-points. The sums over the Fermi surface are at 300 K, without spin–orbit coupling. The plasma frequency is Drude's, unscreened. All electrons are taken to have one mean free path λ, which isn't calculated. Correlations that make electrons heavier are left out."], "values": {"plasma_frequency_eV": 2.51, "rms_fermi_velocity_1e5_m_per_s": 4.61, "resistivity_times_mean_free_path_1e-16_ohm_m2": 38.0, "lowest_plasma_frequency_eV": 0.54, "highest_plasma_frequency_eV": 3.05, "resistivity_times_mean_free_path_along_best_axis_1e-16_ohm_m2": 26.1, "resistivity_times_mean_free_path_along_worst_axis_1e-16_ohm_m2": 457}, "structure": {"cell": {"a": 6.953, "c": 7.612}, "sites": [["Ag", "4d", 0, 0.5, 0.25], ["Sr", "2a", 0, 0, 0], ["In", "2b", 0, 0, 0.5], ["S", "8i", 0.2036, 0.2036, 0.3059]], "relaxed_in": "r²SCAN", "starting_structure": "a calculated one from the Alexandria database"}, "ground_state": {"method": "r²SCAN", "program": "dft", "energy_above_hull_meV_per_atom": 22, "magnetic_order": "none"}, "notes_on_the_results": {"notes": ["The plasma frequency is 3.05 eV in the ab plane and 0.54 along c, with a root mean square of 2.51. On their own k-mesh, these sums have 0.26 states per eV and atom at the Fermi level.", "The resistivity times λ is 26.1 × 10⁻¹⁶ Ω m² in the ab plane and 457 along c, with a harmonic mean of 38.0."]}, "run_times": {"this_property": ["r²SCAN single point with band energies, 2 runs (8 atoms, 256 k-points): 17 s (bands at 46 k-points) and 30 s (bands at 126 k-points) on 4 vCPUs (AMD EPYC).", "r²SCAN single point with band energies, 3 runs (8 atoms, 256 k-points): from 16 s (bands at 268 k-points) to 27 s (bands at 320 k-points) on 16 vCPUs (AMD EPYC), summing to 63 s.", "BoltzTraP2, band interpolation and Boltzmann transport, 3 runs (8 atoms, 2 bands): from 2 s (46 irreducible k-points) to 3 s (126 irreducible k-points) on 4 vCPUs (AMD EPYC), summing to 7 s.", "Together these used 20 vCPU-minutes."]}}